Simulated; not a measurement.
{"formula": "Y3Co2Ge4", "space_group": "C2/m", "property": "surface energy and work function", "of": {"face": "(1 0 0)", "termination": "half a plane of Y, with Ge at 0.99 Å beneath it as cut"}, "method": {"name": "r²SCAN on a slab", "program": "dft", "known_error": "In our r²SCAN tests on four faces of Fe and Ni, work functions were 0.25 to 1.0 eV too low, and Fe's mean surface energy matched measurement; other magnets' are untested."}, "notes": ["The slab was started in the crystal's magnetic order, and no other was tried at the face.", "The surface stress is rough: in our test on one face of a metal, it went from 0.8 to 1.9 N/m with the mesh and the thickness.", "The moments are sizes, for each element's outermost atoms, however deep those lie. Each is within a sphere whose radius is about 0.4 of its atom's shortest bond, so a change in that bond at the face changes the value by that alone.", "The cut leaves half of one plane on each side, and a face that ends in a whole plane can have very different values.", "The cut breaks 23.9 Y–Ge (2.97 to 3.34 Å), 6.0 Y–Co (3.22 Å) and 3.0 Y–Y (3.40 Å) bonds per nm², for the two new faces together.", "The slab is bare and stoichiometric. A learned potential (PET-OMat) chose its cut and starting positions, from which r²SCAN relaxed it. A reconstruction may have been missed, and no other thickness was tried.", "The remaining notes are on the crystal's structure and ground state.", "r²SCAN puts the magnetic metals Cr, Fe and Co too low in energy beside many of their compounds, so one that has been made can seem unstable, most of all where that element is among its competing phases.", "r²SCAN can give a metal moments that are too large, or that the real one lacks, and can choose the wrong order."], "values": {"surface_energy_J_per_m2": 1.3, "work_function_eV": 2.97, "tensile_surface_stress_averaged_over_directions_N_per_m": 1.2, "outer_atoms_move_out_from_slab_middle_A": {"Y": -0.31}, "moment_within_spheres_of_topmost_atoms_μB": {"Co": 1.02}, "their_moment_within_spheres_in_the_crystal_μB": {"Co": 1.21}}, "structure": {"cell": {"a": 10.63, "b": 4.159, "c": 8.05, "beta": 107.89}, "sites": [["Y", "2a", 0, 0, 0], ["Y", "4i", 0.3753, 0, 0.3081], ["Co", "4i", 0.3111, 0, 0.6339], ["Ge", "4i", 0.098, 0, 0.4007], ["Ge", "4i", 0.29, 0, 0.9206]], "relaxed_in": "r²SCAN", "starting_structure": "a calculated one from the Materials Project", "slab": {"atoms": 54, "thickness_A": 15.2, "surface_cell": {"a": 8.05, "b": 8.32, "gamma": 89.8}}}, "ground_state": {"method": "r²SCAN", "program": "dft", "energy_above_hull_meV_per_atom": 19, "magnetic_order": "antiferromagnetic"}, "notes_on_the_results": {"notes": ["Another cut of this face gives 1.32 J/m², as the mean of its two sides."]}, "run_times": {"this_property": ["The learned potential PET-OMat, first guess at the structure, which DFT may not use (18 atoms): 10 s on 4 vCPUs (AMD EPYC).", "The learned potential PET-OMat, screening and relaxations of candidate slabs, 3 runs (at most 96 atoms): from 36 s (1 face) to 5.9 min (17 faces) on 16 vCPUs (AMD EPYC), summing to 7.2 min.", "r²SCAN relaxation in a fixed cell, 4 runs (spin-polarised, cell with vacuum): from 2.1 min (36 atoms, 35 k-points, 5 steps) to 12 min (54 atoms, 25 k-points, 6 steps) on 16 vCPUs (AMD EPYC), summing to 27 min.", "r²SCAN relaxation in a fixed cell (72 atoms, 21 k-points, spin-polarised, cell with vacuum, 6 steps): 11 min on 32 vCPUs (AMD EPYC).", "r²SCAN single point, 8 runs (spin-polarised): from 1.8 min (18 atoms, 637 k-points) to 11 min (54 atoms, 49 k-points, cell with vacuum) on 16 vCPUs (AMD EPYC), summing to 48 min.", "r²SCAN single point (72 atoms, 40 k-points, spin-polarised, cell with vacuum): 7.8 min on 32 vCPUs (AMD EPYC).", "Together these used 32 vCPU-hours.", "These runs were for 5 cuts of its faces together."]}}